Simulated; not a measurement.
{"formula": "Ba2Pt4Sn3Ge", "space_group": "P-4m2", "property": "electric field gradients and quadrupole couplings", "method": {"name": "r²SCAN", "program": "dft", "known_error": "These runs use's own PAW data, which differ from the ground state's."}, "notes": ["The gradients are for atoms at rest. Vzz is the tensor's principal value of largest size. A coupling is the size of eQVzz/h, for the isotope's tabulated quadrupole moment Q (Stone, IAEA, INDC(NDS)-0833, 2021). A site's number counts its element's sites in the structure's order.", "Spin–orbit coupling is left out, which can move the gradients at and beside Pt and Sn. In our tests it moved some heavy elements' by next to nothing, and Bi's in Bi₂Se₃ by over half."], "caution": "Some of these results are doubtful; see the notes after them.", "structure": {"cell": {"a": 4.718, "c": 10.574}, "sites": [["Ba", "2g", 0, 0.5, 0.2534], ["Pt", "1a", 0, 0, 0], ["Pt", "1b", 0.5, 0.5, 0], ["Pt", "2g", 0, 0.5, 0.6164], ["Sn", "1c", 0.5, 0.5, 0.5], ["Sn", "2g", 0, 0.5, 0.8765], ["Ge", "1d", 0, 0, 0.5]], "relaxed_in": "r²SCAN", "starting_structure": "a calculated one from the Alexandria database"}, "values": {"sites": {"Ba": {"Vzz_1e21_V_per_m2": 0.71, "asymmetry": 0.79, "isotope": "137Ba", "quadrupole_coupling_size_MHz": 4.05, "highest_NQR_line_MHz": 2.23}, "Pt1": {"Vzz_1e21_V_per_m2": 10.2, "asymmetry": 0.0, "Vzz_axis": "along c"}, "Pt2": {"Vzz_1e21_V_per_m2": 9.87, "asymmetry": 0.0, "Vzz_axis": "along c"}, "Pt3": {"Vzz_1e21_V_per_m2": -2.28, "asymmetry": 0.04, "Vzz_axis": "along c (towards a neighbouring Sn)"}, "Sn1": {"Vzz_1e21_V_per_m2": -11.5, "asymmetry": 0.0}, "Sn2": {"Vzz_1e21_V_per_m2": -1.76, "asymmetry": 0.1}, "Ge": {"Vzz_1e21_V_per_m2": -6.91, "asymmetry": 0.0, "isotope": "73Ge", "quadrupole_coupling_size_MHz": 32.7, "highest_NQR_line_MHz": 5.45}}}, "ground_state": {"method": "r²SCAN", "program": "dft", "energy_above_hull_meV_per_atom": 42, "magnetic_order": "none"}, "notes_on_the_results": {"notes": ["At Pt3, a coarser mesh of k-points changes the gradient by 6%.", "By Löwdin's projections in the DFT code, Pt1's d orbitals hold 9.12 electrons, and dxy + dx²−y² − (dxz + dyz)/2 − dz² is −0.04, with z along the axis of Vzz; Pt2's d orbitals hold 9.12 electrons, and dxy + dx²−y² − (dxz + dyz)/2 − dz² is −0.04, with z along the axis of Vzz; Pt3's d orbitals hold 9.04 electrons, and dxy + dx²−y² − (dxz + dyz)/2 − dz² is −0.10, with z along the axis of Vzz. These counts move charge from anions to cations, so they compare only between sites with like neighbours, and to about 0.03 electron. A positive imbalance makes Vzz more positive, but uneven p orbitals, which aren't counted, often outweigh it.", "The gradient at Pt1, Pt2 and Pt3 is what is left of large parts that cancel.", "At Ba, Sn1, Sn2 and Ge, a coarser mesh of k-points may change the gradient by up to a quarter, or by 0.04 × 10²¹ V/m² where it is small.", "We haven't compared a gradient at Pt1, Pt2 and Pt3 with measurement, so the known error doesn't cover it."]}, "run_times": {"this_property": ["r²SCAN single point with electric field gradients (10 atoms, 1,620 k-points): 2.3 min on 4 vCPUs (Intel Xeon).", "r²SCAN single point with electric field gradients on a coarser k-mesh as a check (10 atoms, 768 k-points): 2.9 min on 4 vCPUs (Intel Xeon).", "r²SCAN single point (10 atoms, 384 k-points): 50 s on 4 vCPUs (AMD EPYC).", "Together these used 24 vCPU-minutes."]}}